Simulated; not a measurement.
{"formula": "K3Pu3SnS8", "space_group": "R-3m", "property": "electric field gradients and quadrupole couplings", "method": {"name": "r²SCAN+rVV10", "program": "dft", "known_error": "In our tests on 74 crystals, none a known magnet or with a U, 83 quadrupole couplings lay typically 10% from the measured ones, but small ones can be far off, and in four salts with nearly degenerate d orbitals Fe's Mössbauer splittings were mostly 1.6 to 3 times too large."}, "notes": ["The gradients are for atoms at rest. Vzz is the tensor's principal value of largest size. A coupling is the size of eQVzz/h, for the isotope's tabulated quadrupole moment Q (Stone, IAEA, INDC(NDS)-0833, 2021). A site's number counts its element's sites in the structure's order.", "Spin–orbit coupling is left out, which can move the gradients at and beside Pu and Sn. In our tests it moved some heavy elements' by next to nothing, and Bi's in Bi₂Se₃ by over half.", "The gradients are those of the magnetic state, whose order, uneven filling of the orbitals or slight distortion can give a site a gradient or an asymmetry that the structure's symmetry forbids. Where it makes a site's atoms differ, the largest is given. An NQR line leaves out the hyperfine field of that order, which would split it.", "The remaining notes are on the crystal's structure and ground state.", "A partly filled 5f shell has several states in r²SCAN, and a calculation can end in one that is up to 0.1 eV per atom above the lowest, with another gap and another ranking of the magnetic orders.", "r²SCAN puts the filled 5f levels of plutonium too high and the empty ones too low, which can close a gap, and then makes its magnetic order unreliable.", "r²SCAN+rVV10 can give a metal moments that are too large, or that the real one lacks, and can choose the wrong order."], "caution": "Some of these results are doubtful; see the notes after them.", "values": {"sites": {"K": {"Vzz_1e21_V_per_m2": -1.8, "asymmetry": 0.1, "Vzz_axis": "along c", "isotope": "39K", "quadrupole_coupling_size_MHz": 2.62, "highest_NQR_line_MHz": 1.31}, "Pu": {"Vzz_1e21_V_per_m2": null}, "Sn": {"Vzz_1e21_V_per_m2": -0.92, "asymmetry": 0.0}, "S1": {"Vzz_1e21_V_per_m2": 0.21, "asymmetry": 0.0, "isotope": "33S", "quadrupole_coupling_size_MHz": 0.352, "highest_NQR_line_MHz": 0.176}, "S2": {"Vzz_1e21_V_per_m2": 8.07, "asymmetry": 0.03, "isotope": "33S", "quadrupole_coupling_size_MHz": 13.5, "highest_NQR_line_MHz": 6.77}}}, "structure": {"cell": {"a": 8.094, "c": 21.984}, "sites": [["K", "9d", 0.5, 0, 0.5], ["Pu", "9e", 0.5, 0, 0], ["Sn", "3a", 0, 0, 0], ["S", "6c", 0, 0, 0.2646], ["S", "18h", 0.1745, 0.8255, 0.6016]], "relaxed_in": "r²SCAN+rVV10", "starting_structure": "a calculated one from the Alexandria database"}, "ground_state": {"method": "r²SCAN+rVV10", "program": "dft", "energy_above_hull_meV_per_atom": 28, "magnetic_order": "ferromagnetic", "kind_of_order_is_decided_in_this_method": false}, "notes_on_the_results": {"notes": ["In 10²¹ V/m², Vzz comes out as −13.9 (asymmetry 0.86) at Pu. That isn't given as a value, since the f shell may be partly filled, and this calculation can't be relied on for which of its orbitals are filled.", "At Sn, S1 and S2, a coarser mesh of k-points may change the gradient by up to a quarter, or by 0.04 × 10²¹ V/m² where it is small.", "Where the asymmetry is near 1, Vzz's sign and axis say little.", "The remaining notes are on the crystal's structure and ground state.", "The ground state's moments on plutonium are the spins alone, without the orbital moments that spin–orbit coupling brings. The real moments on plutonium, and their order, may be quite different, or they may vanish.", "The magnetic order is undecided, since the lowest states are too close to rank with confidence."]}, "run_times": {"this_property": ["r²SCAN+rVV10 single point with electric field gradients, 2 runs (15 atoms, spin-polarised): 70 s (6×6×6 k-mesh) and 75 s (448 k-points) on 16 vCPUs (Intel Xeon)."]}}